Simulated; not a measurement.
{"formula": "NpO(SO4)", "space_group": "C2/c", "property": "refractive index and optical absorption", "method": {"name": "r²SCAN by independent particles, moved to HSE06's gap, without excitons, local fields, phonons or spin–orbit coupling", "program": "dft", "known_error": "We have no test on magnets, and in our tests on 54 other crystals with direct gaps over 1.2 eV, it missed the refractive index measured below the gap by 3% on average."}, "notes": ["Spin–orbit coupling, which is left out, splits a partly filled f shell, and may change the gap and this spectrum markedly.", "The onsets share the error of HSE06's gap. We have no test on such magnets, and in our tests on four magnetic dioxides of actinides HSE06 missed the measured gap by 0.3 eV on average.", "Coordinates of k are in the reciprocal axes of the conventional cell.", "The remaining notes are on the crystal's structure and ground state.", "A partly filled 5f shell has several states in r²SCAN, and a calculation can end in one that is up to 0.1 eV per atom above the lowest, with another gap and another ranking of the magnetic orders.", "The ground state's moments on neptunium are the spins alone, without the orbital moments that spin–orbit coupling brings. The real moments on neptunium, and their order, may be quite different, or they may vanish.", "r²SCAN puts the filled 5f levels of neptunium too high and the empty ones too low, so the real gap may be much wider than r²SCAN's, as it was by 1.5 to 2 eV in our tests of three dioxides.", "With spin–orbit coupling a gap in r²SCAN is usually too narrow, so it needn't be nearer the real one than the gap without.", "r²SCAN can choose the wrong magnetic order, or give one to a crystal that really has none."], "caution": "Some of these results are doubtful; see the notes after them.", "structure": {"cell": {"a": 8.174, "b": 7.898, "c": 8.003, "beta": 119.94}, "sites": [["Np", "4a", 0, 0, 0], ["S", "4e", 0, 0.3875, 0.25], ["O", "4e", 0, 0.9305, 0.25], ["O", "8f", -0.0041, 0.2804, 0.096], ["O", "8f", 0.1688, 0.496, 0.333]], "relaxed_in": "r²SCAN", "starting_structure": "a guess, made by putting other elements into another crystal's structure, and relaxing or resizing it with learned potentials"}, "values": {"refractive_index_at_long_wavelengths": 1.75, "electronic_permittivity": 3.05, "refractive_index_at_589_nm": 1.79, "refractive_index_at_589_nm_by_polarisation": {"along b": 1.66, "perpendicular to the bc plane": 1.67, "along c": 2.01}, "birefringence_at_long_wavelengths": 0.287, "birefringence_at_589_nm": 0.347, "abbe_number": 20, "onset_of_direct_absorption_at_1_per_μm_eV": 3.33, "onset_above_band_gap_eV": 0.44, "onset_of_direct_absorption_at_10_per_μm_eV": 3.57, "direct_absorption_at_589_nm_per_μm": 0, "efficiency_of_an_ideal_solar_cell_0.5_μm_thick_by_direct_absorption_percent": 3.0}, "ground_state": {"method": "r²SCAN", "program": "dft", "energy_above_hull_meV_per_atom": 0, "magnetic_order": "ferromagnetic", "kind_of_order_is_decided_in_this_method": false}, "notes_on_the_results": {"notes": ["Every transition is moved up by 1.90 eV, which makes the least direct gap 2.92 eV, as in HSE06. The band gap in HSE06 is 2.90 eV, and without phonons nothing is absorbed between the two.", "The transition across r²SCAN's least direct gap, at the zone-boundary point k = (0.5, 0.5, 0), is forbidden or nearly so: its Kane energy 2|p|²/m is under 0.01 eV. No transition at that point up to 3.0 eV higher has a mean Kane energy of 1 eV.", "Direct absorption that is under 1 per μm, but can still matter in a thick piece, begins at the least direct gap of 2.92 eV.", "Some polarisation reaches 1 per μm at 3.06 eV, and at 3.73 eV all of them do, a spread of 0.67 eV. The first polarisation lies at 22° from c and the last along b, 90° apart. In between, the strongest absorption falls back to 1.4 per μm, at 3.28 eV.", "Up to 10 eV, the mean ε₂, smoothed by 0.1 eV, has peaks of 1.3 at 4.0 eV, 2.1 at 7.1 eV, 2.9 at 8.0 eV and 2.3 at 8.7 eV.", "Sunlight (AM1.5G) offers 2.5 mA/cm² above the band gap of 2.90 eV, of which a film 500 nm thick on a mirror, with no reflection at its front, absorbs 1.3. With only the radiative loss of a perfect absorber with that gap, a film's efficiency would be 3.0%. That is as uncertain as the absorption near the edge.", "The shift exceeds the gap that it corrects, so the strength of the absorption near the edge is uncertain. Where that absorption is strong, the index is uncertain too, even at long wavelengths. In a magnet one shift for all transitions is crude, and those within an ion's own shell, which colour many such crystals, are missing. Local fields, which are strong in a molecule or a molecular ion, would lower the index most along its bonds, and can halve the birefringence. With Np, spin–orbit coupling could lower the edge by anything from almost nothing to about 1.2 eV, and no value from this spectrum is corrected for that. If p, d or f levels of Np form a band edge, spin–orbit coupling mixes them, which can brighten a weak or forbidden transition, though not one that parity forbids, and can shrink the spread between polarisations. r²SCAN misplaces the f levels of Np, so the transitions from or to them are unreliable.", "The remaining notes are on the crystal's structure and ground state.", "Learned potentials relaxed some other structures of this formula and put them higher, and DFT didn't calculate them, so one may still be lower.", "The magnetic order is undecided, since the lowest states are too close to rank with confidence.", "The gap depends on the order: in r²SCAN and on the same k-points, another state, with opposed spins and no net moment, has a gap that is 0.05 eV wider."]}, "run_times": {"this_property": ["HSE06 single point with band energies, 3 runs (14 atoms, 32 k-points, spin-polarised): from 6.0 min (bands at 5 k-points) to 14 min (bands at 1 k-point) on 16 vCPUs (Intel Xeon), summing to 28 min.", "PBEsol+U single point, 2 runs (14 atoms, 12 k-points, spin-polarised): 15 to 57 s each on 4 vCPUs (Intel Xeon).", "PBEsol+U search for the lowest filling of the orbitals (14 atoms, 12 k-points, spin-polarised, light settings): 2.2 min on 4 vCPUs (Intel Xeon).", "r²SCAN single point with independent-particle optics, 2 runs (14 atoms, 192 k-points, spin-polarised): 61 s (1 k-point for the optics, 43 empty bands) and 17 min (71 empty bands, k·p interpolation between the k-points) on 16 vCPUs (Intel Xeon).", "Together these used 13 vCPU-hours."]}}